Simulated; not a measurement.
{"formula": "Ca2Pt3O8", "space_group": "R-3m", "property": "point defect", "of": {"defect": "interstitial Pt"}, "method": {"name": "r²SCAN supercell at one k-point, searched from several starting structures in PBEsol, corrected for its size, and set against HSE06's band edges", "program": "VASP 6.6.1, with our DFT code for the band edges and the permittivity, and pydefect 0.10.1 for the correction", "known_error": "This sort of defect wasn't checked systematically, but donors' levels deeper than 0.1 eV were 0.4 eV from measured ones on average, and anion vacancies' 0.6 eV; formation energies were 0.5 eV off for Schottky and Frenkel pairs, nearly all in halides, and a like calculation of neutral oxygen vacancies was 0.8 eV off."}, "notes": ["Charges from +4 to −2 were calculated, in a supercell of 78 atoms whose images lie 10.8 Å apart. There, at one mean-value k-point, away from Γ, VASP relaxed 17 defect structures with PBEsol, and then, with r²SCAN, the best at each charge that the defect held. A relaxation stops, often at its first step in the second functional, once it is predicted to gain under 4 meV more in the first or 8 meV in the second, and that gain is counted. One that runs out of steps may have up to 50 meV left. The size correction (after Kumagai and Oba) uses a static permittivity of 7.4 to 9.5 by axis.", "Each charge's spin was chosen at a k-point that splits degenerate levels, and in PBEsol unless another came close there, so a higher one may be the true one. Only its likeliest places were calculated, so a lower one may have been missed. Only the nearest neighbours are listed, so longer bonds may be left out.", "The remaining notes are on the crystal's structure and ground state.", "In our tests on compounds of Rh, Ir, Pd, Pt or Au with oxygen or a halogen, the gap in r²SCAN was typically 30 to 50% narrower than HSE06's, which may itself be too wide."], "caution": "Some of these results are doubtful; see the notes after them.", "values": {"stable_charges": null, "transition_levels": null, "formation_energy_with_fermi_level_at_valence_band_top_eV": null, "formation_energy_with_fermi_level_in_mid_gap_eV": null}, "structure": {"cell": {"a": 6.223, "c": 15.366}, "sites": [["Ca", "6c", 0, 0, 0.3548], ["Pt", "9d", 0.5, 0, 0.5], ["O", "6c", 0, 0, 0.1045], ["O", "18h", 0.149, 0.851, 0.2377]], "relaxed_in": "r²SCAN", "starting_structure": "a measured one from the Crystallography Open Database"}, "ground_state": {"method": "r²SCAN", "program": "our DFT code", "energy_above_hull_meV_per_atom": 0, "magnetic_order": "none"}, "notes_on_the_results": {"notes": ["The band edges are HSE06's, by our DFT code, 2.9 eV apart. Aligned by the mean electrostatic potential, HSE06's valence-band top lies 0.98 eV below r²SCAN's, and its conduction-band bottom 0.56 eV above r²SCAN's, whose gap is 1.37 eV with the supercell's settings. These values leave out spin–orbit coupling, which widens the ground state's gap by 0.06 eV. Unless it is said below, a deep level stays put while those edges move, so its depth changes by that edge's shift.", "The defect's levels aren't settled, since at a charge of 0 a run didn't finish or didn't settle.", "The study goes on without counting those runs of the defect, so none of the numbers below is settled. As the Fermi level rises through the gap, the defect's charge goes from +3 to +2, then +1, then −1, then −2. (+3/+2) lies 0.53 eV above the valence-band top and 2.38 eV below the conduction-band bottom. (+2/+1) lies 0.88 eV above the valence-band top and 2.03 eV below the conduction-band bottom. (+1/−1) lies 0.95 eV above the valence-band top and 1.96 eV below the conduction-band bottom. It takes more than one electron at once (negative U), and there the charge 0 lies 0.68 eV higher. (−1/−2) lies 2.75 eV above the valence-band top and 0.17 eV below the conduction-band bottom. But one of the defect's orbitals is on the border between those that move with their band edge and those that don't, which leaves its donor level, its acceptor level, its deepest level and its level (−1/−2) unsettled.", "At a charge of +3, with one unpaired electron and 56% of the atoms' spin on one Pt, it has 6 O at 2.06 to 2.32 Å. At a charge of +2, it has 4 O at 2.05 Å. At a charge of +1, with one unpaired electron and 58% of the atoms' spin on one Pt, it has 4 O at 2.06 to 2.32 Å. At a charge of −1, with one unpaired electron and 71% of the atoms' spin on six Pt, it has 2 O at 1.89 Å. At a charge of −2, it has 2 O at 1.89 Å.", "Formation energy, not settled: 3.90 eV with the Fermi level in mid-gap (2.04 eV at the valence-band top and 2.28 eV at the conduction-band bottom), with a chemical potential, counted from the element at 0 K, of −0.53 eV for Pt, in equilibrium with solid CaPtO₃ from the Materials Project and solid CaPt₃O₆ (structure by analogy). By these energies the crystal can't form from O₂ at 1000 K and 1 bar (−1.10 eV for O), so the growth that needs the least of that gas is taken, whether or not it is the best.", "At a charge of +2 the defect can capture an electron from the conduction-band bottom, which frees 2.03 eV. Its luminescence isn't settled, since its levels aren't, so these numbers are only for information. The atoms then rearrange, by 63.1 amu^½ Å in mass-weighted distance, and give 1.09 eV to phonons, so the emission peaks at 0.94 eV. Of that relaxation, 0.16 eV is the correction for the cell's size, mostly for the ions' polarisation beyond it. The motion and its forces are only those within the cell. An atom moves by 1.5 Å or more, so that distance is too long if a like site lies nearer. By the forces that set off that motion, the phonons' mean energy is 12 meV, and so the Huang–Rhys factor is 93. That makes the band 0.27 eV wide at half its height in the cold, and 0.56 eV at 300 K. The two states' parabolas cross 0.20 eV up, which is the classical barrier to capture without light. Any error in HSE06's gap passes into these energies.", "At a charge of 0 at least one starting structure didn't settle, or rearranged the whole cell, and is left out. Where Pt has a partly filled d or f shell, its levels are less sure, since r²SCAN misplaces such a shell. This method has missed carriers that trap themselves on low-spin Co in its oxides, so it may miss one on Pt here, and a level near a band edge may in truth be deeper. That near the conduction-band bottom, and at so high a charge, (−1/−2) may not lie in the gap at all, given the error of the correction for the cell's size. Not every starting structure settled in the search for a distortion that traps a hole at a charge of −2, so a lower state at a charge of −1 may have been missed.", "The remaining notes are on the crystal's structure and ground state.", "Learned potentials relaxed some other structures of this formula and put them higher, and DFT didn't calculate them, so one may still be lower."]}, "run_times": {"this_property": ["Our DFT code, r²SCAN single point (13 atoms, 4×4×4 k-mesh): 6 s on 4 vCPUs (AMD EPYC).", "Our DFT code, HSE06 single point with band energies (13 atoms, 108 k-points, bands at 2 k-points): 61 s on 16 vCPUs (AMD EPYC).", "Our DFT code, r²SCAN single point with band energies (13 atoms, 5×5×5 k-mesh, bands at 4 k-points): 7 s on 4 vCPUs (AMD EPYC).", "Our DFT code, r²SCAN DFPT Γ-point phonons, permittivity and Born charges with their ground state (13 atoms, 108 k-points, further k-points of its own for the field's response): 32 s on 16 vCPUs (AMD EPYC).", "pydefect, finite-size charge corrections, 22 runs: 2 to 3 s each on 4 vCPUs, summing to 54 s.", "Its runs, timed or not, include those on the perfect crystal, and any on an element, but not those behind its hull of competing phases."]}}